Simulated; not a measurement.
{"formula": "MnO", "space_group": "R-3m", "property": "sound speeds, the Debye temperature, and rough estimates of the thermal conductivity", "method": {"name": "Christoffel's equation for sound, starting from the crystal as relaxed in rev-vdW-DF2", "program": "VASP 6.6.1", "run_in": "rev-vdW-DF2", "by_quantity": ["Debye temperature, longitudinal speed of sound, transverse speed of sound: rev-vdW-DF2, from the elastic constants"], "in_general": "The elastic constants, from strained cells in the ground state's own method, give the speeds and the Debye temperature. Cahill's model gives the conductivity of a glass, and Slack's formula a rough one for the crystal, with no scattering calculated and the anharmonicity guessed from Poisson's ratio. In our test on 51 measured crystals, with r²SCAN's elastic constants, Slack's was typically off by a factor of 2.6, either way. The ground state's own program gives the stresses. Our own scripts fit the elastic constants to them, and apply the published formulas."}, "structure": {"cell": {"a": 3.161, "c": 7.374}, "sites": [["Mn", "3a", 0, 0, 0], ["O", "3b", 0, 0, 0.5]], "relaxed_in": "rev-vdW-DF2", "starting_structure": "a measured one from the Crystallography Open Database"}, "values": {"longitudinal_sound_speed_of_a_polycrystal_in_km/s": 6.32, "shear_sound_speed_of_a_polycrystal_in_km/s": 2.99, "Debye_mean_of_the_sound_speeds_in_km/s": 3.34, "highest_sound_speed_in_any_direction_in_km/s": 6.81, "lowest_sound_speed_in_any_direction_in_km/s": 2.56, "acoustic_impedance_of_a_polycrystal_in_MRayl": 35.0, "Debye_temperature_from_the_elastic_constants_in_K": 452, "least_lattice_thermal_conductivity_at_300_K_by_Cahill's_model_in_W/(m_K)": 1.17, "lattice_thermal_conductivity_at_300_K_by_Slack's_formula_in_W/(m_K)": 9.5}, "notes_on_the_results": {"notes": ["Sound, from the elastic constants by VASP's rev-vdW-DF2: in a polycrystal 6.32 km/s lengthwise and 2.99 in shear, from a bulk modulus of 155 GPa, a shear modulus of 49.4 GPa and a density of 5.54 g/cm³. Its acoustic impedance is 35.0 MRayl.", "The three waves' speeds in km/s are 6.78, 3.36 and 2.56 along a; 5.98, 2.67 and 2.67 along c. Over all directions they range from 2.56 to 6.81.", "Debye temperature: 452 K, from a mean speed of 3.34 km/s, which is over the single crystal's directions and weights the slowest waves most.", "Cahill's model gives 1.17 W/(m K) at 300 K for the conductivity that its lattice would have as a glass, which is roughly the least that it could have.", "Slack's formula gives 9.5 W/(m K) at 300 K, for 2 atoms in the primitive cell and a Grüneisen parameter of 2.18, which is only guessed from Poisson's ratio, 0.36. No scattering of phonons was calculated."]}, "run_times": {"this_calculation": ["The learned potential PET-OMat, finite-difference Hessian to precondition DFT's relaxation, 5 runs (4 atoms): 2 to 3 s each on 4 vCPUs (AMD EPYC), summing to 11 s.", "VASP, rev-vdW-DF2 relaxation in a fixed cell for the elastic constants, 5 runs (4 atoms, 500 k-points, spin-polarised, 1 step): 41 to 87 s each on 16 vCPUs, summing to 5.3 min.", "Together these used 86 vCPU-minutes."]}}